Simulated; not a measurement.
{"formula": "LiLa2HO3", "space_group": "Immm", "property": "refractive index and optical absorption", "method": {"name": "r²SCAN by independent particles, moved to HSE06's gap, without excitons, local fields, phonons or spin–orbit coupling", "program": "dft", "known_error": "In our tests on 54 crystals with direct gaps over 1.2 eV, it missed the refractive index measured below the gap by 3% on average, while Abbe numbers were about a quarter too high, and absorption near the edge was often only half the measured."}, "notes": ["r²SCAN misplaces the f levels of La, so the transitions from or to them are unreliable.", "The onsets share the error of HSE06's gap. In our tests on 150 semiconductors to which it gave 1 to 4 eV, HSE06 missed the measured gap by 0.3 eV on average, and was up to about 1 eV too narrow in ionic ones.", "Coordinates of k are in the reciprocal axes of the conventional cell.", "The remaining notes are on the crystal's structure and ground state.", "The gap in r²SCAN is typically 20 to 30% too narrow, by our tests."], "structure": {"cell": {"a": 3.569, "b": 3.77, "c": 12.906}, "sites": [["Li", "2a", 0, 0, 0], ["La", "4i", 0, 0, 0.3636], ["O", "2d", 0.5, 0, 0.5], ["O", "4i", 0, 0, 0.1768], ["H", "2b", 0, 0.5, 0.5]], "relaxed_in": "r²SCAN", "starting_structure": "a calculated one from the Materials Project"}, "values": {"refractive_index_at_long_wavelengths": 2.14, "electronic_permittivity": 4.59, "refractive_index_at_589_nm": 2.2, "refractive_index_at_589_nm_by_polarisation": {"along a": 2.19, "along b": 2.14, "along c": 2.26}, "birefringence_at_long_wavelengths": 0.111, "birefringence_at_589_nm": 0.123, "abbe_number": 29, "onset_of_direct_absorption_at_1_per_μm_eV": 4.03, "onset_above_band_gap_eV": 0.9, "onset_of_direct_absorption_at_10_per_μm_eV": 5.17, "direct_absorption_at_589_nm_per_μm": 0, "efficiency_of_an_ideal_solar_cell_0.5_μm_thick_by_direct_absorption_percent": 0.0}, "ground_state": {"method": "r²SCAN", "program": "dft", "energy_above_hull_meV_per_atom": 0, "magnetic_order": "none"}, "notes_on_the_results": {"notes": ["Every transition is moved up by 0.85 eV, which makes the least direct gap 3.96 eV, as in HSE06. The band gap in HSE06 is 3.13 eV, and without phonons nothing is absorbed between the two.", "The transition across r²SCAN's least direct gap, at the zone-boundary point k = (0, 0, 1), is forbidden or nearly so: its Kane energy 2|p|²/m is under 0.01 eV. The first transition at that point whose mean Kane energy is 1 eV or more lies 1.02 eV higher.", "Some polarisation reaches 1 per μm at 3.98 eV, and at 4.61 eV all of them do, a spread of 0.63 eV. By axis, it is first reached at 4.42 eV along a, 4.61 eV along b and 3.98 eV along c.", "Up to 11 eV, the mean ε₂, smoothed, has peaks of 5.1 at 6.4 eV, 5.9 at 7.2 eV and 7.6 at 9.3 eV.", "Sunlight (AM1.5G) offers 1.2 mA/cm² above the band gap of 3.13 eV, of which a film 500 nm thick on a mirror, with no reflection at its front, absorbs 0.0 by direct transitions. With only the radiative loss of a perfect absorber with that gap, a film's efficiency would be 0.0%. With so indirect a gap a real film also absorbs with a phonon's help, as silicon does, and could be far more efficient."]}, "run_times": {"this_property": ["HSE06 single point with band energies (7 atoms, 144 k-points, bands at 1 k-point): 10 s on 16 vCPUs (AMD EPYC).", "r²SCAN single point with independent-particle optics, 2 runs (7 atoms, 240 k-points): 8 s (1 k-point for the optics, 36 empty bands) and 80 s (45 empty bands) on 4 vCPUs (AMD EPYC).", "Together these used 8.5 vCPU-minutes."]}}